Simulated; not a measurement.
{"formula": "Cs2CuCl4", "space_group": "Pnma", "property": "sound speeds, the Debye temperature, and rough estimates of the thermal conductivity", "method": {"name": "Christoffel's equation for sound, starting from the crystal as relaxed in r²SCAN", "program": "dft", "run_in": "r²SCAN", "by_quantity": ["Debye temperature, longitudinal speed of sound, transverse speed of sound: r²SCAN, from the elastic constants"], "in_general": "The elastic constants, from strained cells in the ground state's own method, give the speeds and the Debye temperature. Cahill's model gives the conductivity of a glass, and Slack's formula a rough one for the crystal, with no scattering calculated and the anharmonicity guessed from Poisson's ratio. In our test on 51 measured crystals, with r²SCAN's elastic constants, Slack's was typically off by a factor of 2.6, either way. The ground state's own program gives the stresses. Our own scripts fit the elastic constants to them, and apply the published formulas."}, "caution": "Some of these results are doubtful; see the notes after them.", "values": {"longitudinal_sound_speed_of_a_polycrystal_in_km/s": 2.44, "shear_sound_speed_of_a_polycrystal_in_km/s": 1.18, "Debye_mean_of_the_sound_speeds_in_km/s": 1.31, "highest_sound_speed_in_any_direction_in_km/s": 2.68, "lowest_sound_speed_in_any_direction_in_km/s": 0.72, "acoustic_impedance_of_a_polycrystal_in_MRayl": 8.2, "Debye_temperature_from_the_elastic_constants_in_K": 121, "least_lattice_thermal_conductivity_at_300_K_by_Cahill's_model_in_W/(m_K)": 0.26, "lattice_thermal_conductivity_at_300_K_by_Slack's_formula_in_W/(m_K)": 0.1}, "structure": {"cell": {"a": 9.832, "b": 7.632, "c": 12.358}, "sites": [["Cs", "4c", 0.0096, 0.25, 0.1724], ["Cs", "4c", 0.1328, 0.25, 0.6038], ["Cu", "4c", 0.2311, 0.25, 0.9177], ["Cl", "4c", 0.0068, 0.25, 0.8781], ["Cl", "4c", 0.3471, 0.25, 0.0749], ["Cl", "8d", 0.2096, 0.0145, 0.358]], "relaxed_in": "r²SCAN", "starting_structure": "a measured one from the Crystallography Open Database"}, "notes_on_the_results": {"notes": ["Sound, from the elastic constants by the DFT code's r²SCAN: in a polycrystal 2.44 km/s lengthwise and 1.18 in shear, from a bulk modulus of 13.8 GPa, a shear modulus of 4.7 GPa and a density of 3.37 g/cm³. Its acoustic impedance is 8.2 MRayl.", "The three waves' speeds in km/s are 2.63, 1.36 and 1.10 along a; 2.68, 1.10 and 0.72 along b; 2.68, 1.36 and 0.72 along c. Over all directions they range from 0.72 to 2.68.", "Debye temperature: 121 K, from a mean speed of 1.31 km/s, which is over the single crystal's directions and weights the slowest waves most.", "Cahill's model gives 0.26 W/(m K) at 300 K for the conductivity that its lattice would have as a glass, which is roughly the least that it could have.", "Slack's formula gives 0.095 W/(m K) at 300 K, for 28 atoms in the primitive cell and a Grüneisen parameter of 2.10, which is only guessed from Poisson's ratio, 0.35. No scattering of phonons was calculated. That is under the value for a glass, so one of the two estimates has failed here."]}, "run_times": {"this_calculation": ["r²SCAN relaxation in a fixed cell for the elastic constants, 7 runs (28 atoms, 72 k-points, spin-polarised): from 1.7 min (2 steps) to 7.0 min (5 steps) on 16 vCPUs, summing to 30 min.", "r²SCAN single point for the elastic constants (28 atoms, 72 k-points, spin-polarised): 25 s on 16 vCPUs (AMD EPYC).", "Together these used 8.1 vCPU-hours."]}}